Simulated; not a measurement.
{"formula": "CuI", "space_group": "F-43m", "property": "the optical frequencies, with the atoms that move in each", "method": {"name": "lattice dynamics at Γ, starting from the crystal as relaxed in optB88-vdW", "program": "VASP 6.6.1", "run_in": "optB88-vdW", "as_run": ["VASP calculated the vibrations at Γ from displacements in optB88-vdW, for the relaxed crystal."], "in_general": "The harmonic frequencies at the zone centre of the primitive cell are calculated in the ground state's own method and magnetic order, for a metal or an insulator. They leave out the longitudinal shift, anharmonicity and the rest of the zone, so they can't show that a crystal is stable. Against 15 or more crystals' measurements, r²SCAN's and HSE06's highest frequency was typically 2 or 3% off, more if soft. Our DFT code gives the force constants, or VASP the forces on displaced atoms, from which our own scripts take them. The scripts impose the crystal's symmetry and the acoustic sum rule, and find the modes."}, "notes": ["VASP calculated the vibrations at Γ from displacements in optB88-vdW, for the relaxed crystal."], "values": {"lowest_optical_vibration_at_Γ_in_cm⁻¹": 125, "highest_vibration_at_Γ_without_the_longitudinal_shift_in_cm⁻¹": 125}, "structure": {"cell": {"a": 6.071}, "sites": [["Cu", "4a", 0, 0, 0], ["I", "4c", 0.25, 0.25, 0.25]], "relaxed_in": "optB88-vdW", "starting_structure": "a measured one from the Crystallography Open Database"}, "notes_on_the_results": {"notes": ["Optical vibrations at Γ in cm⁻¹: 125 (×3). Its kinetic energy is 67% Cu and 33% I. In a polar crystal these are the transverse frequencies.", "Each element's frequency in cm⁻¹, if one of its atoms moved in every primitive cell, all in step, with the other atoms held, as a root mean square over sites and directions: Cu 102 and I 72. The root mean square of all the frequencies at Γ, with the three acoustic ones as zero, is 89 cm⁻¹."]}, "run_times": {"this_calculation": ["VASP, optB88-vdW forces in one displaced cell for Γ phonons, 4 runs (2 atoms, 7×7×7 k-mesh): 24 to 29 s each on 16 vCPUs, summing to 1.8 min."]}}